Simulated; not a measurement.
{"reaction": "IrCl(cod) + NH3 → Ir(NH2)(cod) + HCl", "what": "Exchange of Cl in chloro(1,5-cyclooctadiene)iridium with NH3, in the gas", "ligands": {"cod": "1,5-cyclooctadiene", "NH2": "amido"}, "about": "Each species is calculated as one uncharged molecule in vacuum, in its lowest form found, whatever its form in a real solid, liquid or vapour. Molecules are chosen to fill series, and some have never been made.", "series": ["Exchange of X in Ir(cod)X with NH3, in the gas", "Exchange of Cl in IrCl(cod) with a co-reactant, in the gas"], "method": {"program": "The DFT code, in Gaussian basis sets, with all electrons and scalar relativity (X2C).", "structures": "Shapes, conformers and spins were searched with the learned potential OrbMol-v2. The lowest few of each spin were then relaxed in PBE0-D3(BJ), which also gave the harmonic vibrations. That used x2c-TZVPPall on C and H, and the energies' basis on other atoms.", "energies": "Single points on those structures, each with a search for lower electronic states, in x2c-TZVPPall (quadruple zeta from K on) with added diffuse functions, and with no counterpoise correction. Open shells are unrestricted, and so is a singlet where that lowers it. Each species has the spin that is lowest in ωB97M-V, which is the main method. ωB97M(2) is a double hybrid. Its second-order term can fail badly for a partly filled d shell, above all in the first row.", "CCSD(T)": "On restricted Hartree–Fock orbitals, in x2c-TZVPPall, plus MP2's change on going to x2c-QZVPPall with added diffuse functions. Hf to Hg instead have cc-pwCVTZ-PP and cc-pwCVQZ-PP, with core potentials. The valence is correlated, with any shells just under it, and the rest is frozen. It isn't extrapolated to a complete basis.", "thermal_terms": "An ideal gas at 1 bar, of rigid rotors with PBE0-D3(BJ)'s unscaled harmonic vibrations. The entropy of modes under about 100 cm⁻¹ is damped by Grimme's formula. Only one conformer counts, so entropies and free energies of floppy molecules are rough. All the methods share these terms, and the spin–orbit shift.", "charges_and_bond_orders": "Intrinsic charges and spin populations come from the DFT code's own form of intrinsic atomic orbitals, and bond orders are Wiberg–Mayer indices in similar orbitals.", "spin_orbit_coupling": "Its shift is that of self-consistent two-component PBE0, in a triple-zeta basis with spin–orbit core potentials on heavy atoms. A light degenerate radical has its first-order lowering instead, and a free F, Cl or Br atom has its hydride's shift plus that lowering (an atom's from the DFT code's built-in PBE atom)."}, "check_against_measurements": "This reaction counts as unchecked, as the check had too few cases like it. On 30 measured exchange enthalpies (nearly all the mean, per ligand, of replacing all of a centre's halides, methyls or hydrides with HF or water), ωB97M-V is off by a mean of 5 kJ/mol (11%), and passes the marks that were set beforehand.", "check_of_the_search": "Of 139 random reactions that were searched again, with 2.5 times the effort and other random starts, 0 of 263 species and 2 of 32 saddles came out over 4 kJ/mol lower. The largest fall in a barrier was 41 kJ/mol (13%). The reaction enthalpies moved by a mean of 0.1 kJ/mol (0.04%). That leaves out 1 whose repeat hadn't ended.", "doubts": ["Some of these results are doubtful; see the notes after them."], "products_less_reactants": {"enthalpy_at_298_K_kJ_per_mol": {"ωB97M-V": 112.3, "PBE0-D3(BJ)": 113.8, "r²SCAN-D4": 112.5, "ωB97M(2)": 112.3, "CCSD(T)": 110.2}, "agreement": "The 5 values agree on its sign. They span 4 kJ/mol, or 3% of ωB97M-V's.", "its_parts_kJ_per_mol": {"ωB97M-V electronic energy": 123.6, "spin–orbit shift": -0.5, "PBE0-D3(BJ) zero-point energy": -10.7, "heating to 298 K": -0.1}, "PBE0-D3(BJ)_entropy_at_298_K_J_per_mol_K": -3, "ωB97M-V_Gibbs_energy_at_1_bar_kJ_per_mol": {"298 K": 113, "500 K": 113, "700 K": 112}, "D3(BJ)_dispersion's_part_of_PBE0's_value_kJ_per_mol": 0.5}, "barrier": {"path": "One step, in the reactant's spin, in which one molecule of the co-reactant binds to the centre, and passes a hydrogen to the leaving ligand's donor atom. No other mechanism was searched, and one may be faster. Any complex of the two reactants isn't calculated here. Where a Lewis acid meets a base such as NH3 or H2O, the barrier from their complex can be higher by 100 kJ/mol or more.", "no_result": "In 32 tries the learned potential OrbMol-v2 found no saddle point that joins these reactants and products. That doesn't show that there is none."}, "species": [{"species": "IrCl(cod)", "name": "chloro(1,5-cyclooctadiene)iridium", "formula": "C8H12ClIr", "spin": "singlet", "spins_tried": ["singlet", "triplet"], "starts_relaxed": {"by the learned potential": 46, "by DFT, until clearly higher": 2}, "in_PBE0-D3(BJ)": {"bonds_to_the_centre": [{"ligand": "Cl", "count": 1, "distances_Å": {"Ir–Cl": 2.269}, "bond_order": 0.57, "relaxed_force_constant_N_per_m": 218, "ligand's_intrinsic_charge_e": -0.53}, {"ligand": "cod", "count": 1, "binds": "by 4 of its 4 possible donor atoms", "distances_Å": {"Ir–C": [2.041, 2.045, 2.084, 2.104]}, "sum_of_those_bonds'_orders": 2.62, "ligand's_intrinsic_charge_e": -0.11}], "angles_degrees": {"Cl–Ir–cod": [145]}, "centre's_charge_e": {"intrinsic": 0.63, "Bader": 0.57}, "dipole_moment_D": 4.38, "highest_filled_level_eV": -6.33, "orbital_gap_eV": 4.27, "zero_point_energy_kJ_per_mol": 484.7, "entropy_at_298_K_J_per_mol_K": 414, "strongest_harmonic_infrared_bands_[cm⁻¹,km/mol]": [[359, 36], [3030, 68], [3072, 62], [3109, 39], [3124, 39]], "atoms_Å": "Ir 0.000 0.000 0.000; Cl -0.595 -2.079 0.685; C 1.963 1.672 -1.625; C 2.674 0.368 -1.256; C 2.015 -0.316 -0.089; C 1.662 0.338 1.144; C 1.971 1.796 1.428; C 0.788 2.691 1.051; C -0.040 2.083 -0.055; C 0.490 1.598 -1.278; H 2.420 2.522 -1.115; H 2.078 1.865 -2.693; H 3.737 0.537 -1.046; H 2.635 -0.321 -2.103; H 2.214 -1.384 -0.025; H 1.616 -0.302 2.022; H 2.202 1.915 2.487; H 2.872 2.087 0.885; H 1.129 3.696 0.779; H 0.138 2.810 1.921; H -1.079 2.415 -0.071; H -0.186 1.585 -2.131"}}, {"species": "NH3", "name": "ammonia", "formula": "H3N", "smiles": "N", "spin": "singlet"}, {"species": "Ir(NH2)(cod)", "name": "amido(1,5-cyclooctadiene)iridium", "formula": "C8H14IrN", "spin": "singlet", "spins_tried": ["singlet", "triplet"], "starts_relaxed": {"by the learned potential": 54, "by DFT, until clearly higher": 3}, "in_PBE0-D3(BJ)": {"bonds_to_the_centre": [{"ligand": "NH2", "count": 1, "distances_Å": {"Ir–N": 1.942}, "bond_order": 0.75, "relaxed_force_constant_N_per_m": 322, "ligand's_intrinsic_charge_e": -0.43}, {"ligand": "cod", "count": 1, "binds": "by 4 of its 4 possible donor atoms", "distances_Å": {"Ir–C": [2.025, 2.054, 2.112, 2.118]}, "sum_of_those_bonds'_orders": 2.54, "ligand's_intrinsic_charge_e": -0.28}], "angles_degrees": {"N–Ir–cod": [147]}, "centre's_charge_e": {"intrinsic": 0.71, "Bader": 0.63}, "dipole_moment_D": 0.82, "highest_filled_level_eV": -5.69, "orbital_gap_eV": 4.22, "zero_point_energy_kJ_per_mol": 546.7, "entropy_at_298_K_J_per_mol_K": 417, "strongest_harmonic_infrared_bands_[cm⁻¹,km/mol]": [[637, 81], [3020, 89], [3063, 76], [3099, 68], [3126, 65]], "atoms_Å": "Ir 0.000 0.000 0.000; N -0.711 -1.669 0.693; H -0.230 -2.559 0.716; H -1.339 -1.631 1.488; C 2.231 -0.423 -1.859; C 1.655 0.913 -2.353; C 0.356 1.273 -1.654; C 0.330 2.035 -0.462; C 1.542 2.634 0.211; C 2.596 1.566 0.489; C 1.939 0.205 0.648; C 1.834 -0.738 -0.440; H 3.324 -0.436 -1.959; H 1.857 -1.233 -2.489; H 1.485 0.855 -3.429; H 2.380 1.718 -2.207; H -0.519 1.322 -2.298; H -0.600 2.573 -0.269; H 1.212 3.066 1.159; H 1.960 3.462 -0.375; H 3.333 1.523 -0.316; H 3.154 1.811 1.394; H 2.043 -0.231 1.640; H 1.917 -1.795 -0.184"}}, {"species": "HCl", "name": "hydrogen chloride", "formula": "HCl", "smiles": "Cl", "spin": "singlet"}], "notes_on_the_results": {"doubts": ["By the learned potential, Ir(NH2)(cod) has a rearranged form, with 1 C–H bond broken, that is about 12 kJ/mol lower. The values are for the intact form."]}, "run_times": ["search over shapes, conformers and spins, with the learned potential OrbMol-v2, 4 runs (2 to 24 atoms): 9 to 186 s each on 4 vCPUs (AMD EPYC).", "PBE0-D3(BJ) relaxations and vibrations, in the DFT code, 2 runs (22 to 24 atoms): 325 to 476 s each on 16 vCPUs (AMD EPYC).", "single points in four functionals, with PBE0's charges and bond orders, in the DFT code, 2 runs (22 to 24 atoms): 373 to 448 s each on 16 vCPUs (AMD EPYC).", "PBE0-D3(BJ) relaxations and vibrations, in the DFT code, 2 runs (2 to 4 atoms): 4 to 7 s each on 4 vCPUs (AMD EPYC).", "single points in four functionals, with PBE0's charges and bond orders, in the DFT code, 2 runs (2 to 4 atoms): 8 to 15 s each on 4 vCPUs (AMD EPYC).", "PBE0 single points without and with spin–orbit coupling, in the DFT code, 2 runs (22 to 24 atoms): 25 to 30 s each on 8 vCPUs (AMD EPYC).", "CCSD(T) in a triple-zeta basis, and MP2 in a quadruple-zeta one, in the DFT code, 2 runs (22 to 24 atoms): 38 to 41 s each on one H200.", "PBE0 single points without and with spin–orbit coupling, in the DFT code, 2 runs (2 to 4 atoms): 3 s each on 4 vCPUs (AMD EPYC).", "CCSD(T) in a triple-zeta basis, and MP2 in a quadruple-zeta one, in the DFT code, 2 runs (2 to 4 atoms): 3 s each on 4 vCPUs (AMD EPYC).", "search for the saddle point, with the learned potential OrbMol-v2 (26 atoms): 1,189 s on 4 vCPUs (AMD EPYC)."]}